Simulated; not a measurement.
{"formula": "TiRh3", "space_group": "Pm-3m", "property": "phonon-limited electrical resistivity", "method": {"name": "Harmonic phonons and their coupling to the electrons by linear response in r²SCAN, without spin–orbit coupling, and then the Boltzmann equation, whose result our own script scales to the converged plasma energy", "program": "dft", "known_error": "In our tests it gave 0.35 to 1.6 times the measured resistivities of 37 compounds, and typically 0.85 times."}, "notes": ["The mesh of phonons stands for a supercell 13 Å wide. The electrons' smearing of 0.4 eV, with which the phonons were calculated, can hide a weak charge-density wave. For the sums over the Fermi surface, the phonons and their coupling were interpolated onto a much denser mesh.", "The wire is a square one along an edge of the cubic cell, whose walls scatter every electron diffusely. Wires in other directions may differ: in our two tests on cubic metals, they gave up to 7% more in NiAl, and about twice as much in ReO₃.", "In our tests on 20 superconductors, λ in r²SCAN was typically 1.5 times the value inferred from experiment."], "caution": "The crystal's structure or ground state is in some doubt; see the notes after the results.", "structure": {"cell": {"a": 3.821}, "sites": [["Ti", "1a", 0, 0, 0], ["Rh", "3c", 0, 0.5, 0.5]], "relaxed_in": "r²SCAN", "starting_structure": "a measured one from the Crystallography Open Database"}, "values": {"resistivity_300K_microohm_cm": 12, "resistivity_rise_300K_percent_per_K": 0.37, "resistivity_77K_microohm_cm": 1.6, "resistivity_of_8nm_wire_along_best_of_three_axes_300K_microohm_cm": 21, "current_weighted_mean_free_path_300K_nm": 7.1, "drude_lifetime_300K_fs": 11, "electronic_thermal_conductivity_by_wiedemann_franz_300K_W_per_m_K": 61, "plasma_energy_eV": 6.2, "root_mean_square_fermi_speed_1e6_m_per_s": 0.5, "states_of_both_spins_at_fermi_level_per_eV_per_atom": 0.82, "electron_phonon_coupling_lambda": 0.42, "transport_electron_phonon_coupling": 0.43, "phonon_energy_below_which_half_of_the_transport_coupling_lies_meV": 21, "phonon_energy_below_which_half_of_the_resistivity_at_77K_lies_meV": 20}, "ground_state": {"method": "r²SCAN", "program": "dft", "energy_above_hull_meV_per_atom": 0, "magnetic_order": "none"}, "notes_on_the_results": {"notes": ["In μΩ cm, the resistivity is 1207 times the transport coupling, λ_tr, over the square of the plasma energy in eV, times 0.95 for how fully 300 K excites the phonons, and times 0.93 for the rest: the current favours the states that scatter least, and the bands change within kT of the Fermi level. The rise with temperature and the value at 77 K are by Ziman's formula, which at 77 K lay 10 to 80% above the full Boltzmann equation in our tests.", "The mean free path isn't scaled to the converged plasma energy, and its convergence with the mesh for the Fermi surface wasn't checked. With an eighth of the points on the mesh for the Fermi surface, the resistivity comes out within 1%, and the wire's differs by under 1%. The density of states on the mesh for the Fermi surface is 4% above the converged one, so λ is probably about as much too high. The figure that is given for the states at the Fermi level is the converged one, and not the mesh's. The phonons' own mesh wasn't refined.", "The remaining notes are on the crystal's structure and ground state.", "Learned potentials relaxed some other structures of this formula and put them higher, and DFT didn't calculate them, so one may still be lower."]}, "run_times": {"this_property": ["r²SCAN single point (4 atoms, 256 k-points): 3 s on 4 vCPUs (AMD EPYC).", "r²SCAN relaxation, 2 runs (4 atoms): 7 s (686 k-points, 4 steps) and 11 s (3,456 k-points, 3 steps) on 4 vCPUs (AMD EPYC).", "r²SCAN DFPT electron–phonon coupling with its ground state, Boltzmann resistivity and Eliashberg equations (4 atoms, 864 k-points, 32-point q-mesh, 16,384-point fine k- and q-mesh): 9.9 min on 16 vCPUs (AMD EPYC).", "Together these used 2.7 vCPU-hours."]}}